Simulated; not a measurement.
{"formula": "GaAl3Sb4", "space_group": "P-43m", "property": "Seebeck coefficient against doping and temperature", "of": {"carriers": "electrons"}, "method": {"name": "Boltzmann equation at a constant relaxation time, on r²SCAN's bands with spin–orbit coupling and without rVV10", "program": "The DFT code and BoltzTraP2 26.3.1", "known_error": "In our tests on 18 doped crystals with gaps under 1 eV in r²SCAN, it missed 76 measured coefficients by 24 μV/K in the median, and nine in ten by under 100."}, "notes": ["BoltzTraP2 interpolated the bands from 79 k-points that symmetry leaves distinct, and misses further points near the edges by about 1 meV.", "The undoped values hang on the gap, and the coefficient above all on the assumption that electrons and holes have the same relaxation time. At 300 and 600 K they hold only for a perfect crystal, since a real one's defects can outnumber so few carriers. At 300 K the coefficient can be tens of μV/K off, since the sums count no state over 18 kT from the Fermi level.", "Each mass is that of one parabolic band with as many electrons and the same conductivity or Seebeck coefficient. Those are of the electrons alone, and count the undoped crystal's own among them.", "While one sign of carrier conducts, the coefficient depends on how the relaxation time changes with energy, and not on its length. The second set of values has scattering in proportion to the density of states, which in doped crystals missed measurements by more, nearly always falling short, and sometimes had the wrong sign.", "Doping only moves the Fermi level in the static crystal's bands, which is crude at 10²¹ per cm³. Phonon drag and polarons are left out, and whether the crystal can be so doped or so heated isn't calculated.", "The remaining notes are on the crystal's structure and ground state.", "Without spin–orbit coupling, a narrow gap in r²SCAN+rVV10 of a compound of Sb, Te, Hg or Tl can be too wide as well as too narrow.", "With spin–orbit coupling a gap in r²SCAN+rVV10 is usually too narrow, so it needn't be nearer the real one than the gap without."], "caution": "Some of these results are doubtful; see the notes after them.", "values": {"net_doping_per_cm3": [1e+18, 1e+19, 1e+20, 1e+21], "seebeck_coefficient_microvolt_per_K": {"300 K": [-238, -87, -39, null], "600 K": [-338, -166, -81, null], "900 K": [-310, -238, -128, null]}, "seebeck_coefficient_with_scattering_by_density_of_states_microvolt_per_K": {"300 K": [-188, -45, 9, null], "600 K": [-268, -91, 12, null], "900 K": [-296, -137, -3, null]}, "conductivity_over_relaxation_time_1e18_per_ohm_m_s": {"300 K": [0.2, 1.8, 11, null], "600 K": [0.18, 1.6, 10, null], "900 K": [0.2, 1.4, 9.5, null]}, "undoped_seebeck_coefficient_microvolt_per_K": {"300 K": -435, "600 K": -206, "900 K": -126}, "undoped_seebeck_coefficient_with_scattering_by_density_of_states_microvolt_per_K": {"300 K": -945, "600 K": -488, "900 K": -325}, "undoped_conductivity_over_relaxation_time_1e18_per_ohm_m_s": {"300 K": 1.2e-05, "600 K": 0.0098, "900 K": 0.12}, "undoped_carriers_of_each_sign_per_cm3": {"300 K": 43000000000000.0, "600 K": 4e+16, "900 K": 5.6e+17}, "fermi_level_above_the_conduction_band_bottom_eV": {"300 K": [0.0, 0.11, 0.35, null], "600 K": [-0.07, 0.08, 0.33, null], "900 K": [-0.15, 0.03, 0.29, null]}, "conductivity_mass_in_electron_masses": {"300 K": [0.14, 0.16, 0.25, null], "600 K": [0.16, 0.18, 0.27, null], "900 K": [0.19, 0.21, 0.3, null]}, "seebeck_mass_in_electron_masses": {"300 K": [0.13, 0.14, 0.28, null], "600 K": [0.15, 0.16, 0.3, null], "900 K": [0.19, 0.21, 0.35, null]}, "highest_power_factor_over_relaxation_time_1e10_W_per_m_K2_s": {"300 K": 2.2, "600 K": 11, "900 K": 28}, "doping_at_that_power_factor_per_cm3": {"300 K": 3e+20, "600 K": 3e+20, "900 K": 4e+20}, "seebeck_coefficient_at_that_power_factor_microvolt_per_K": {"300 K": -32, "600 K": -68, "900 K": -105}, "with_a_coefficient_of_at_least_100_microvolt_per_K": {"highest_power_factor_over_relaxation_time_1e10_W_per_m_K2_s": {"300 K": 1.4, "600 K": 5.9}, "doping_at_that_power_factor_per_cm3": {"300 K": 4e+18, "600 K": 5e+19}, "seebeck_coefficient_at_that_power_factor_microvolt_per_K": {"300 K": -132, "600 K": -100}}, "gap_of_these_bands_eV": 0.59}, "structure": {"cell": {"a": 6.146}, "sites": [["Ga", "1a", 0, 0, 0], ["Al", "3c", 0, 0.5, 0.5], ["Sb", "4e", 0.2494, 0.2494, 0.2494]], "relaxed_in": "r²SCAN+rVV10", "starting_structure": "an ordered model of a disordered alloy, made by putting other elements into a structure from the Materials Project or the Crystallography Open Database and relaxing it with the learned potential PET-OMat"}, "ground_state": {"method": "r²SCAN+rVV10", "program": "dft", "energy_above_hull_meV_per_atom": 2, "magnetic_order": "none"}, "notes_on_the_results": {"notes": ["The undoped crystal's own electrons and holes change the coefficient by 10 μV/K or more up to 10¹⁸ per cm³ at 900 K, and the second set's often at heavier doping and lower temperature too. Those values hang on the gap, and on giving electrons and holes the same relaxation time. r²SCAN usually makes a gap too narrow. HSE06 gives these bands a gap of 0.90 eV.", "The bands have a gap of 0.59 eV, against a gap of 0.79 eV without spin–orbit coupling.", "Within 0.3 eV of their bottom, the conduction bands have minima at R (one valley) and at Γ (one valley, 0.22 eV higher). Valleys with a barrier of under 15 meV between them count as one.", "A null Seebeck coefficient at one doping is where the Fermi level would lie over 0.5 eV beyond the gap, which wasn't calculated.", "The highest power factor is sought among the dopings of 10¹⁷ to 10²¹ per cm³ that give the coefficient the carriers' own sign, and leave the Fermi level within 0.5 eV of the gap. At 300, 600 and 900 K it is still rising at one of those limits. At 300 and 600 K its coefficient is under 100 μV/K in size, so the carriers' own conduction of heat would leave a poor thermoelectric."]}, "run_times": {"this_property": ["r²SCAN single point, 2 runs (8 atoms): 5 s (54 k-points) and 8 s (256 k-points) on 4 vCPUs (AMD EPYC).", "r²SCAN single point with band energies, 2 runs (8 atoms, 5×5×5 k-mesh): 6 s (bands at 4 k-points) and 11 s (bands at 36 k-points) on 4 vCPUs (AMD EPYC).", "r²SCAN+SOC single point with band energies, 3 runs (8 atoms, 5×5×5 k-mesh): from 10 s (bands at 19 k-points) to 21 s (bands at 54 k-points) on 16 vCPUs (AMD EPYC), summing to 43 s.", "r²SCAN+SOC single point with band energies (8 atoms, 5×5×5 k-mesh, bands at 4 k-points): 16 s on 4 vCPUs (AMD EPYC).", "BoltzTraP2, band interpolation and Boltzmann transport (8 atoms, 22 bands, 79 irreducible k-points): 11 s on 4 vCPUs (AMD EPYC).", "BoltzTraP2, band interpolation and search for valleys (8 atoms, 22 bands, 79 irreducible k-points): 6 s on 4 vCPUs (AMD EPYC).", "Together these used 16 vCPU-minutes."]}}